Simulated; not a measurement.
{"film": "Rh", "face": "Rh(111)", "precursor": "[RhCl(CO)2]2", "co_reactants": ["HCOOH"], "about": "A calculated cycle of thermal atomic layer deposition (ALD), in growth on one face of the film itself, so it says nothing of nucleation on another material. Its values are calculated, and use a measurement only where they say so. The precursor and the process may never have been tried, and volatility wasn't calculated. * marks an adsorbed species, (g) a gas and (s) a solid. Formulas show which atoms are joined, and no multiple bonds.", "caveat": "In rev-vdW-DF2's tests of this slab with Cl, CO and an adatom, a finer k-mesh than the energies' moved an energy of adsorption by up to 0.01 eV (0.6%), a wider cell (where the site was the same) by 0.04 eV (2.1%), and more held layers by 0.06 eV (3.0%), where the percentages are of those energies' mean size. The clean slab has no moment in rev-vdW-DF2, but r²SCAN+rVV10 has a magnetic state that is 3 meV an atom lower, which isn't used.", "series": ["Thermal ALD on Rh(111) with HCOOH, in which the metal's precursor changes", "Thermal ALD on Rh(111) from [RhCl(CO)2]2, in which the co-reactant changes", "Thermal ALD from [RhCl(CO)2]2 and HCOOH, in which the film or its face changes"], "conditions": "[RhCl(CO)2]2 at 10 Pa for 2 s, then HCOOH at 100 Pa for 10 s, each followed by 5 s in vacuum. Single RhCl(CO)2 units are in equilibrium with larger molecules, which are taken to land as such units with no barrier.", "method": {"slab": "The slab was cut from the crystal at rev-vdW-DF2's lattice (a = 3.811 Å), and is 6.6 Å thick, with its lowest 50% of atoms held.", "dft": "Plane-wave PAW DFT in our DFT code. Each adsorbed fragment and each step was calculated alone on a slab about 11 to 14 Å wide. Learned potentials proposed poses and paths, and rev-vdW-DF2 gave the structures and the adsorbates' harmonic vibrations. r²SCAN+rVV10, optB88-vdW and RPBE are single points on those. optB88-vdW is close kin to rev-vdW-DF2, so their agreement shows little. RPBE has no dispersion, and can leave a molecule unbound on those structures, which acts as a false barrier to its landing, so its kinetics means little for bulky precursors.", "network": "The steps were listed by rule: the loss of each ligand, the scissions of small fragments, chosen transfers of H and of ligands, and the ways to volatile products. A step outside that list may be faster. A metal complex or silane that any of our cycles doses is taken only in the pose in which it lands, even where a step makes it on the face. Some have a form that is lower by 0.2 to about 2 eV, so such a step can be far too slow. No step here joins C* to C2*, which can matter. ", "rates": "Harmonic transition-state theory, on the adsorbates' own modes less a saddle's lowest, with those under 50 cm⁻¹ raised to that, and ideal gases with their full entropy. There's no tunnelling, and equivalent paths count once. Diffusion and a molecule's landing in its adsorbed state are assumed to have no barrier. An atom joins or leaves a solid, with no barrier, as a bare adatom. On a flat face a lone one usually lies well above the solid, so the last ligand may leave more easily at a real step or island. A metal atom can also do so with one of the face's O, as at a kink, and in a further run with one halogen. Either can give etching, which may or may not be real. Where DFT's layers of a compound film's own elements, or of Al or Zn, gather into islands, atoms also pass straight between those and the solids, which can speed etching as well as growth, though a step's values are a lone adatom's. Other atoms first have to leave theirs.", "simulation": "Our own mean-field rate equations, with 15 sites a nm² and nothing fitted to measurements, ran from the clean face for up to 100 cycles. Residues can go on building up for thousands, so even a growth that isn't marked as still changing may later fall, or stop. By-products never return, one with a metal, Si or B but no C or H leaves no faster than its vapour pressure in that functional allows (where it isn't also a reactant, and the calculated solids and 100 Pa of O2 can make it up; RPBE's is often many powers of ten above the others', and can give false etching), and the face keeps its structure. In a cycle, residues stay on top and block the face, and a solid that their chemical potentials favour is only noted. The precursor was also run by itself, on the steps that all its cycles on this face share, and once more with its metal's carbides, nitrides, oxides and phosphides free to grow and one atomic layer of the film within reach. Any carbon of its own can also become graphite, with no barrier, in a third such run, and in no other. In those three its own O, and its N except on a nitride, are crowded as its other fragments are. No other solid has a surface of its own, so the model can miss the growth of an oxide that ends a real window. The cycles ended sooner only where they repeated exactly, or were very slow to integrate. Any others are marked as still changing if their deposit varied by over 5% plus 0.005 atoms a nm² in the last 30, unless they swing. A swing's mean can depend on the time steps. Bare foreign adatoms that are under 1e-20 a site name no solid, unless the face also holds islands of them, or bare carbon chains. A gas whose solids weren't calculated is assumed to have another halide's vapour pressure: RhCl3 takes RhI3's. In rev-vdW-DF2 at 300 °C, 37 pairs of one metal's like chlorides, bromides and iodides, of which at least one was under 100 Pa, differed by a mean 0.8 powers of ten (6% of the free energy of vaporisation), and Mo's and Rh's fluorides by up to 4.", "crowding": "A fragment's binding weakens as in DFT's layers of it, or of one with the same two or more atoms other than H, and steeply beyond the densest, which a small cell can make too sharp for a large ligand. Any other, and NH3, is raised by the layer's spreading pressure times its van der Waals footprint, and if it's volatile by at most its binding. Any attraction in DFT's layers is left out, unless single atoms gather into islands. A gas with a calculated vapour pressure counts as volatile above 1e-4 Pa, a sharp switch that can itself start or stop the growth. Only this cycle's own layers lend their curves, so another cycle on this face may crowd the same fragment differently. A molecule that may lie on top of the layer takes almost no room, so one that evaporates slowly can pile up past a layer. A metal complex's saddle is raised as its reactants are, and any other by the mean of its two sides. There are no hydrogen bonds between unlike species, so NH3 and H2O are hindered too much. In 5678 of our rev-vdW-DF2 calculations of a fragment or a saddle in a layer of another, made after this rule was chosen, the mean rise was 0.52 eV, and 0.80 eV by this rule, whose mean error was 0.50 eV (77% of the rises' mean size). 40% of those layers were of O, CO, Cl or F, and 75% on pure metals. A full layer can jam, since a step's products need their whole size in it, which can give a false lack of growth. Growth can be very sensitive to those sizes: making one residue 7% smaller cut one cycle's a hundredfold, and giving fragments that differ only in H their own sizes, in place of one, moved some onsets by over 200 K, in several functionals alike. The model also assumes that H crowds only H, that bare metal atoms crowd only each other, that a co-reactant's own O, N, halogen, Si, B, Al or Zn species crowd only each other (but for O beside a halide or oxide precursor), and that all the rest crowd each other. In DFT's layers those groups do crowd each other. The assumption stands in for a real layer's defects and for reactions on top of it, so the groups' amounts can add up to more than a real face holds. One further run has a single group."}, "checks_against_measurements": ["This model missed our pass mark against published processes (70% of each outcome right, and temperatures within 50 K, better than guessing their median and 75% in order). So did an earlier version, whose cases guided its changes. It ran at its own doses, on flat faces, and is fitted to no case, but wasn't built blind to any. Growth counted, self-limited or not, at any temperature that the paper tried, unless one foreign solid stayed favoured. The figures are rev-vdW-DF2's. Its new cases are too few for a pass. Of 6 processes that grew the metal, it grew it in 3, but all of those are just old cases with one more dose. In 6 that grew an oxide or a nitride, it grew no metal, but nothing else either. For 7 precursors, its temperatures of decomposition were a mean 219 K from the published ones (42% of the absolute temperature; +162 K with its sign), or 120 K (23%; +40 K) if their carbon can become graphite, against 85 K for guessing their median. Many of the published ones are only upper bounds, and one is disputed. On the old cases, which are no test of the changes, it grew the metal in 19 of the 24 that did (RPBE in 4, and rev-vdW-DF2 in 2 if every adsorbate crowds every other), and wrongly in 3 of the 11 that didn't. It was off by 78 K (16%; +58 K) in 18 lowest reported temperatures of growth, against 47 K for guessing, and by 267 K (50%; +255 K) in 8 of decomposition, or 126 K (24%; +37 K) with graphite, against 86 K. Temperatures outside 50 to 650 °C count as those ends, and without graphite 9 of the 15 precursors didn't decompose below 650 °C. Most of the processes that grew the metal burn the ligands of Ru, Rh or Ir, and none confirms the model's growth from a chloride, or of a silicide or an aluminide.", "Against the tabulated enthalpies of 26 whole reactions of 12 precursors (halides, carbonyls and RuO₄), for each molecule of precursor, the mean absolute error was 1.57 eV (47% of the mean size) in rev-vdW-DF2, 1.59 (47%) in r²SCAN+rVV10, 1.94 (57%) in optB88-vdW and 1.76 (52%) in RPBE. Every one was too far uphill in every method, so the methods' spread doesn't show this error. VASP repeated three of them in all but RPBE, and was a further 0.05 to 0.36 eV uphill (2% to 13% of the error). In rev-vdW-DF2, 93 differences between them of over 0.3 eV (5.1 on average) were 15% off, and 95% had the right sign. So rev-vdW-DF2 missed our pass mark (0.5 eV and 15%). For 3 that burn two precursors' ligands, the mean absolute error was 5.53 eV (8.9% of the mean size) in rev-vdW-DF2, 4.46 (7.1%) in r²SCAN+rVV10, 5.67 (9.1%) in optB88-vdW and 4.88 (7.8%) in RPBE. So rev-vdW-DF2 missed our pass mark (the same).", "Against 15 barriers of small molecules on Ru, Rh, Ir and NiAl, derived from measurements (three are those of functionals that match molecular beams, one of them RPBE), the mean absolute error was 0.41 eV (46% of the mean size) in rev-vdW-DF2, 0.50 (55%) in r²SCAN+rVV10, 0.35 (39%) in optB88-vdW and 0.16 (18%) in RPBE. On average rev-vdW-DF2 put the 7 from the gas 0.56 eV (77%) too low, the 5 splittings on the surface 0.29 eV (31%) too low and the 3 recombinations 0.28 eV (22%) too high. In rev-vdW-DF2, 29 differences between them of over 0.2 eV (0.87 on average) were 58% off, and 86% had the right sign. So rev-vdW-DF2 missed our pass mark (0.2 eV and 25%, with differences under 50% off and 85% right in sign). RPBE met it. Trends between faces are barely tested. No measured case had a halogen, a precursor or a large ligand, or was on Mo or a silicide.", "Against 9 binding energies of H, O and small molecules on Ru, Rh and Ir, derived from measurements, the mean absolute error was 0.33 eV (29% of the mean size) in rev-vdW-DF2, 0.49 (43%) in r²SCAN+rVV10, 0.33 (29%) in optB88-vdW and 0.29 (25%) in RPBE. In rev-vdW-DF2, all of them were too strong. RPBE's error is mostly that of NH₃ and two alkanes, which it binds too weakly or not at all. In rev-vdW-DF2, 7 differences between them of over 0.2 eV (0.61 on average) were 25% off, and 100% had the right sign. So rev-vdW-DF2 missed our pass mark (0.2 eV and 25%, with differences under 50% off and 85% right in sign). Trends between faces are barely tested. No measured case had a halogen, a precursor or a large ligand, or was on Mo or a compound."], "this_network": {"fragments": 46, "steps": {"with a saddle": 72, "with no saddle on their lowest proposed path": 3, "with an estimated top": 2, "dropped, since a fragment of theirs falls apart by itself": 1}, "layers": 12}, "how_steps_are_given": "Each functional's list is the reaction energy and the barrier (electronic, in eV), and log10 of the rate constant per second at 200, 300 and 400 °C. All are for the bare face, and count from reactants that lie apart, so crowding changes them. A rate is the constant times each reactant's coverage, and a landing's is for one site at its dose's pressure. The bonds and the prefactor are rev-vdW-DF2's, and the prefactor goes with the electronic barrier at 300 °C. The lists of fastest steps rank only scissions, chosen transfers and desorption, and not additions or most other reverse steps, which may be faster.", "cycle": {"simulation": "rev-vdW-DF2's at 200 °C", "outcome": "self-limited growth", "its last cycle's balance for each Rh atom, to two figures, without traces but with side reactions, which an endless supply of gas can make huge": "0.5 [RhCl(CO)2]2(g) + 1800 HCOOH(g) → Rh(s) + 1800 CO2(g) + 4.3 CO(g) + 1800 H2(g) + HCl(g) + 2.3 H2O(g)", "route": "One closed route along that cycle's net flows, for one unit of Rh. Others run beside it, so its net reaction needn't be the balance.", "net": {"reaction": "1/2 [RhCl(CO)2]2(g) + 1/2 HCOOH(g) → Rh(s) + 1/2 CO2(g) + 2 CO(g) + HCl(g)", "electronic energy, and free energy at 200, 300 and 400 °C with each gas at 1 bar, in eV": {"rev-vdW-DF2": [1.67, -0.15, -0.49, -0.82], "r²SCAN+rVV10": [1.85, 0.03, -0.31, -0.64], "optB88-vdW": [1.67, -0.15, -0.49, -0.82], "RPBE": [1.64, -0.18, -0.51, -0.84]}, "agreement": "The functionals agree on the sign at 300 °C, where they differ by up to 0.20 eV, or 44% of its mean size.", "by_other_methods": {"about": "Enthalpy at 298 K, partly from measurement. The gases and the solid's free atoms are in each method, in Gaussians, with rev-vdW-DF2's vibrations. The atoms condense by their elements' measured enthalpies of sublimation (CRC Handbook, 2000), and a compound forms from its elements in rev-vdW-DF2. It has no spin–orbit coupling, whose lowering of a heavy atom would put deposition further downhill. No rate or simulation uses it. Against the tabulated enthalpies of 12 reductions of gaseous halides and oxides by H₂, the mean absolute error was 0.46 eV (20% of the mean size) in ωB97M-V, 0.55 (23%) in ωB97M(2) and 0.35 (15%) in CCSD(T). So ωB97M-V missed our pass mark (0.5 eV and 15%). On the 26 reactions by which the slabs' methods were checked, the mean absolute error was 0.72 eV (21% of the mean size) in ωB97M-V, 0.85 (25%) in ωB97M(2) and 0.32 (9.4%) in CCSD(T). On the 3 that burn ligands, the mean absolute error was 1.68 eV (2.7% of the mean size) in ωB97M-V, 1.68 (2.7%) in ωB97M(2) and 0.32 (2.1%) in CCSD(T) (on the 1 that gave a value). No scored case had Rh or Ir.", "enthalpy_at_25_°C_eV": {"ωB97M-V": 0.52, "ωB97M(2)": 1.08}}}, "doses": [{"dose": "[RhCl(CO)2]2", "sum": "1/2 [RhCl(CO)2]2(g) → 2/3 Rh(s) + 1/3 RhCl3* + 2 CO(g)", "steps": [{"step": "[RhCl(CO)2]2(g) → 2 RhCl(CO)2*", "times": "1/2", "rev-vdW-DF2": [-4.76, 0.0, 3.6, 3.6, 3.5], "r²SCAN+rVV10": [-5.65, 0.0, 3.6, 3.6, 3.5], "optB88-vdW": [-4.65, 0.0, 3.6, 3.6, 3.5], "RPBE": [-2.03, 0.0, 3.6, 3.5, 2.6]}, {"step": "RhCl(CO)2* → RhCl(CO)* + CO*", "rev-vdW-DF2": [-0.39, 0.29, 10.1, 10.6, 11.0], "r²SCAN+rVV10": [-0.37, 0.31, 9.8, 10.4, 10.8], "optB88-vdW": [-0.37, 0.27, 10.2, 10.7, 11.1], "RPBE": [-0.46, 0.26, 10.4, 10.9, 11.2], "bonds_at_the_saddle": "Rh–C 2.51 Å", "log10_prefactor": 13.1}, {"step": "RhCl(CO)* → RhCl* + CO*", "rev-vdW-DF2": [0.47, 0.49, 7.5, 8.4, 9.0], "r²SCAN+rVV10": [0.51, 0.51, 7.3, 8.2, 8.9], "optB88-vdW": [0.5, 0.53, 7.1, 8.1, 8.7], "RPBE": [0.54, 0.63, 6.1, 7.2, 8.0], "bonds_at_the_saddle": "Rh–O 2.75 Å", "log10_prefactor": 12.7}, {"step": "RhCl* → Rh* + Cl*", "times": "2/3", "rev-vdW-DF2": [-0.02, 0.23, 10.1, 10.5, 10.8], "r²SCAN+rVV10": [-0.03, 0.24, 10.0, 10.4, 10.8], "optB88-vdW": [0.03, 0.26, 9.7, 10.2, 10.6], "RPBE": [0.07, 0.32, 9.2, 9.7, 10.2], "bonds_at_the_saddle": "Rh–Cl 2.86 Å", "log10_prefactor": 12.5}, {"step": "RhCl* + Cl* → RhCl2*", "times": "1/3", "rev-vdW-DF2": [-0.17, 0.15, 11.1, 11.4, 11.6], "r²SCAN+rVV10": [-0.16, 0.16, 11.0, 11.3, 11.5], "optB88-vdW": [-0.18, 0.13, 11.3, 11.6, 11.7], "RPBE": [-0.17, 0.12, 11.5, 11.7, 11.8], "bonds_at_the_saddle": "Rh–Cl 3.07 Å", "log10_prefactor": 12.7}, {"step": "RhCl2* + Cl* → RhCl3*, with no saddle by assumption", "times": "1/3", "note": "Many starts of RhCl3* fell apart as they relaxed on the learned potential PET-MAD, so the simulation lets it split and rejoin with no saddle, beside any path that has one. DFT didn't test that.", "reaction_energy_eV": {"rev-vdW-DF2": 0.32, "r²SCAN+rVV10": 0.42, "optB88-vdW": 0.25, "RPBE": 0.26}}, {"step": "CO* → CO(g)", "times": "2", "rev-vdW-DF2": [2.1, 2.1, -5.7, -1.9, 0.7], "r²SCAN+rVV10": [2.3, 2.3, -7.8, -3.7, -0.8], "optB88-vdW": [2.0, 2.0, -4.6, -1.0, 1.5], "RPBE": [1.58, 1.58, -0.2, 2.7, 4.6], "log10_prefactor": 16.6}, {"step": "Rh* → Rh(s)", "times": "2/3", "reaction_energy_eV": {"rev-vdW-DF2": -1.55, "r²SCAN+rVV10": -1.62, "optB88-vdW": -1.47, "RPBE": -1.36}}]}, {"dose": "HCOOH", "sum": "1/3 RhCl3* + 1/2 HCOOH(g) → 1/3 Rh(s) + 1/2 CO2(g) + HCl(g)", "steps": [{"step": "RhCl3* → RhCl2* + Cl*, with no saddle by assumption", "times": "1/3", "note": "Many starts of RhCl3* fell apart as they relaxed on the learned potential PET-MAD, so the simulation lets it split and rejoin with no saddle, beside any path that has one. DFT didn't test that.", "reaction_energy_eV": {"rev-vdW-DF2": -0.32, "r²SCAN+rVV10": -0.42, "optB88-vdW": -0.25, "RPBE": -0.26}}, {"step": "HCOOH(g) → HCOOH*", "times": "1/2", "rev-vdW-DF2": [-0.74, 0.0, 5.1, 5.0, 5.0], "r²SCAN+rVV10": [-0.93, 0.0, 5.1, 5.0, 5.0], "optB88-vdW": [-0.77, 0.0, 5.1, 5.0, 5.0], "RPBE": [-0.09, 0.0, 2.2, 2.2, 2.2]}, {"step": "RhCl2* → RhCl* + Cl*", "times": "1/3", "rev-vdW-DF2": [0.17, 0.32, 9.2, 9.8, 10.2], "r²SCAN+rVV10": [0.16, 0.32, 9.2, 9.8, 10.2], "optB88-vdW": [0.18, 0.31, 9.3, 9.9, 10.3], "RPBE": [0.17, 0.29, 9.5, 10.1, 10.5], "bonds_at_the_saddle": "Rh–Cl 3.07 Å", "log10_prefactor": 12.6}, {"step": "HCOOH* → HCOO* + H*", "times": "1/2", "rev-vdW-DF2": [-0.62, 0.4, 10.5, 11.0, 11.3], "r²SCAN+rVV10": [-0.79, 0.4, 10.6, 11.0, 11.3], "optB88-vdW": [-0.61, 0.41, 10.4, 10.9, 11.2], "RPBE": [-0.42, 0.46, 9.9, 10.4, 10.9], "bonds_at_the_saddle": "O–H 1.58 Å", "log10_prefactor": 14.5}, {"step": "HCOO* → CO2* + H*", "times": "1/2", "rev-vdW-DF2": [0.16, 0.89, 5.1, 6.5, 7.5], "r²SCAN+rVV10": [0.25, 0.8, 6.0, 7.2, 8.1], "optB88-vdW": [0.2, 1.0, 3.9, 5.5, 6.7], "RPBE": [-0.25, 1.02, 3.7, 5.4, 6.5], "bonds_at_the_saddle": "C–H 1.42 Å", "log10_prefactor": 14.3}, {"step": "CO2* → CO2(g)", "times": "1/2", "rev-vdW-DF2": [0.17, 0.17, 12.3, 12.4, 12.5], "r²SCAN+rVV10": [0.27, 0.27, 11.3, 11.6, 11.8], "optB88-vdW": [0.23, 0.23, 11.7, 11.9, 12.1], "RPBE": [-0.11, 0.0, 13.0, 13.1, 13.1], "log10_prefactor": 14.0}, {"step": "RhCl* → Rh* + Cl*", "times": "1/3", "values": "as above"}, {"step": "Cl* + H* → HCl*", "note": "Its lowest proposed path had no saddle. Any further barrier is the height of a pose on that path over the lowest one.", "rev-vdW-DF2": [1.52, 1.52, -1.4, 1.6, 3.7], "r²SCAN+rVV10": [1.73, 1.73, -3.7, -0.3, 2.1], "optB88-vdW": [1.43, 1.44, -0.5, 2.4, 4.4], "RPBE": [1.29, 1.29, 1.1, 3.7, 5.5], "log10_prefactor": 15.0}, {"step": "HCl* → HCl(g)", "rev-vdW-DF2": [0.33, 0.33, 10.6, 11.1, 11.4], "r²SCAN+rVV10": [0.44, 0.44, 9.4, 10.0, 10.5], "optB88-vdW": [0.34, 0.34, 10.5, 10.9, 11.3], "RPBE": [-0.16, 0.0, 13.0, 13.1, 13.1], "log10_prefactor": 13.9}, {"step": "Rh* → Rh(s)", "times": "1/3", "values": "as above"}]}]}, "competing_reactions": {"fastest_steps_of_each_reactant_and_ligand": {"RhCl(CO)2*": [{"step": "RhCl(CO)2* → RhCl(CO)* + CO*", "values": "as above"}, {"step": "RhCl(CO)2* → Rh(CO)2* + Cl*", "rev-vdW-DF2": [-0.25, 0.23, 10.1, 10.5, 10.8], "r²SCAN+rVV10": [-0.31, 0.25, 9.9, 10.3, 10.7], "optB88-vdW": [-0.15, 0.24, 10.1, 10.5, 10.8], "RPBE": [-0.09, 0.19, 10.5, 10.9, 11.1], "bonds_at_the_saddle": "Rh–Cl 3.29 Å", "log10_prefactor": 12.6}, {"step": "RhCl(CO)2* + H* → Rh(CO)2* + HCl*", "note": "Its lowest proposed path only rose, with no saddle, so the barrier is a lower bound for that path.", "rev-vdW-DF2": [1.27, 0.7], "r²SCAN+rVV10": [1.42, 1.99, -5.5, -1.8, 0.8], "optB88-vdW": [1.28, 1.62, -1.6, 1.5, 3.6], "RPBE": [1.2, 1.36, 1.2, 3.8, 5.5], "log10_prefactor": 15.7}, {"step": "RhCl(CO)2* → RhCl(CO)2(g)", "rev-vdW-DF2": [3.58, 3.58, -19.3, -12.8, -8.3], "r²SCAN+rVV10": [4.14, 4.14, -25.3, -17.7, -12.5], "optB88-vdW": [3.53, 3.53, -18.9, -12.4, -8.0], "RPBE": [1.92, 1.92, -1.7, 1.7, 4.1], "log10_prefactor": 18.6}], "HCOOH*": [{"step": "HCOOH* → HCOO* + H*", "values": "as above"}, {"step": "HCOOH* → HCOOH(g)", "rev-vdW-DF2": [0.74, 0.74, 9.0, 10.2, 11.1], "r²SCAN+rVV10": [0.93, 0.93, 6.9, 8.5, 9.6], "optB88-vdW": [0.77, 0.77, 8.6, 9.9, 10.8], "RPBE": [0.09, 0.09, 13.0, 13.1, 13.1], "log10_prefactor": 16.7}, {"step": "HCOOH* → COOH* + H*", "rev-vdW-DF2": [-0.59, 0.46, 8.2, 9.0, 9.6], "r²SCAN+rVV10": [-0.75, 0.41, 8.8, 9.5, 10.0], "optB88-vdW": [-0.5, 0.49, 7.8, 8.7, 9.3], "RPBE": [-0.41, 0.62, 6.5, 7.6, 8.3], "bonds_at_the_saddle": "C–H 1.15 Å", "log10_prefactor": 13.0}], "CO*": [{"step": "CO* → CO(g)", "values": "as above"}, {"step": "CO* → C* + O*", "rev-vdW-DF2": [0.96, 2.8, -16.9, -11.8, -8.2], "r²SCAN+rVV10": [0.79, 2.83, -17.2, -12.1, -8.4], "optB88-vdW": [1.0, 2.84, -17.4, -12.2, -8.5], "RPBE": [1.24, 3.04, -19.5, -13.9, -10.0], "bonds_at_the_saddle": "C–O 1.86 Å", "log10_prefactor": 12.8}]}, "the_precursor_alone": {"about": "One dose and purge of the precursor on the clean face at 400 °C, in rev-vdW-DF2's simulation.", "gases_given_off_less_taken_up_per_nm2": {"CO(g)": 460, "RhCl(CO)2(g)": -220, "Cl2(g)": 110, "[RhCl(CO)2]2(g)": -4.0, "Cl(g)": 0.0063}, "left_on_each_nm2": {"Cl*": 7.1}, "doubt": "For its gases to leave at 400 °C, the model's crowding has to weaken their binding: Cl2's by at least 2.1 eV. On a real face they may stay, or react in another way.", "one_of_its_routes": "RhCl(CO)2(g) → Rh(s) + 1/2 Cl2(g) + 2 CO(g)", "steps": [{"step": "RhCl(CO)2(g) → RhCl(CO)2*", "rev-vdW-DF2": [-3.58, 0.0, -1.6, 0.5, 2.0], "r²SCAN+rVV10": [-4.14, 0.0, -2.8, -0.5, 1.1], "optB88-vdW": [-3.53, 0.0, -1.8, 0.4, 1.8], "RPBE": [-1.92, 0.0, 1.5, 3.0, 3.6]}, {"step": "RhCl(CO)2* → RhCl(CO)* + CO*", "values": "as above"}, {"step": "RhCl(CO)* → RhCl* + CO*", "values": "as above"}, {"step": "RhCl* → Rh* + Cl*", "values": "as above"}, {"step": "CO* → CO(g)", "times": "2", "values": "as above"}, {"step": "2 Cl* → Cl2(g)", "times": "1/2", "note": "No minimum was found for Cl2*, whose pieces stand for it.", "rev-vdW-DF2": [4.38, 4.38, -30.0, -22.0, -16.4], "r²SCAN+rVV10": [5.01, 5.01, -36.7, -27.6, -21.2], "optB88-vdW": [4.31, 4.31, -29.2, -21.4, -15.9], "RPBE": [3.31, 3.31, -18.7, -12.7, -8.5], "log10_prefactor": 16.4}, {"step": "Rh* → Rh(s)", "values": "as above"}]}, "by_thermodynamics": {"about": "Each reactant's most favourable overall reaction by itself or with the film, whatever its rate, among the calculated solids and this network's gases, by rev-vdW-DF2's free energy at 300 °C.", "[RhCl(CO)2]2": {"reaction": "[RhCl(CO)2]2(g) → 2 Rh(s) + 2 C(s) + 2 CO2(g) + Cl2(g)", "electronic energy, and free energy at 200, 300 and 400 °C with each gas at 1 bar, in eV": {"rev-vdW-DF2": [-0.03, -0.9, -1.07, -1.24], "r²SCAN+rVV10": [0.23, -0.64, -0.81, -0.98], "optB88-vdW": [0.19, -0.68, -0.85, -1.02], "RPBE": [0.94, 0.07, -0.1, -0.27]}, "agreement": "The functionals agree on the sign at 300 °C, where they differ by up to 0.97 eV, or 137% of its mean size."}, "HCOOH": {"reaction": "HCOOH(g) → 3/4 CO2(g) + 1/4 CH4(g) + 1/2 H2O(g)", "electronic energy, and free energy at 200, 300 and 400 °C with each gas at 1 bar, in eV": {"rev-vdW-DF2": [-0.48, -0.78, -0.84, -0.9], "r²SCAN+rVV10": [-0.51, -0.81, -0.87, -0.93], "optB88-vdW": [-0.5, -0.8, -0.86, -0.92], "RPBE": [-0.62, -0.92, -0.98, -1.04]}, "agreement": "The functionals agree on the sign at 300 °C, where they differ by up to 0.14 eV, or 16% of its mean size."}}, "decomposition_in_the_gas": {"method": "Single points in Gaussian bases in our DFT code, on PBE0-D3(BJ) structures, for the single steps that a search with the learned potential OrbMol-v2 found likeliest. Saddles have transition-state theory's rates, and bonds that break without one a ceiling, from rejoining at every collision. The rates are for 10 Pa of the vapour in 100 Pa of N2, and are forward ones alone, so less is lost where the products rejoin. Surfaces, chains and routes of several steps aren't counted, and can be far faster. Against 5 measured rates of silanes' and aluminium alkyls' eliminations at high pressure, the rates were off by a mean factor of 18.1 in ωB97M-V, 19.8 in PBE0-D3(BJ) and 86.0 in r²SCAN-D4. As free-energy barriers, in ωB97M-V, 8 differences between them of over 0.2 eV (0.68 on average) were 29% off, and 100% had the right sign. So ωB97M-V missed our pass mark (tenfold, with differences under 50% off and 85% right in sign). No transition metal's rate was checked, nor the slowing at low pressure. These rates aren't in the simulation.", "[RhCl(CO)2]2": {"fastest_at_400_°C": "Rh2Cl2(CO)4 → Rh2Cl2(CO)3 + CO", "log10 of a ceiling on the calculated channels' forward rate per second at 200, 300 and 400 °C": {"ωB97M-V": [-3.2, 0.6, 3.3], "PBE0-D3(BJ)": [-6.4, -2.0, 1.1], "r²SCAN-D4": [-8.6, -3.8, -0.5], "ωB97M(2)": [-6.1, -1.8, 1.2]}, "notes_on_the_results": {"doubts": ["The splitting of Rh2Cl2(CO)4 isn't counted as decomposition. In ωB97M-V, under 0.1% of the formula units in 10 Pa are single RhCl(CO)2 at 100 °C, and 0.156% at 400 °C. The total lacks their reactions with each other, and the oligomers' own channels, but for a neutral ligand's loss."]}}, "HCOOH": {"fastest_at_400_°C": "HCOOH → H2O + CO", "log10 of the calculated channels' forward rate per second at 200, 300 and 400 °C": {"ωB97M-V": [-18.4, -13.1, -9.4], "PBE0-D3(BJ)": [-18.0, -12.8, -9.1], "r²SCAN-D4": [-16.7, -11.7, -8.2], "ωB97M(2)": [-18.3, -13.0, -9.3], "CCSD(T)": [-18.4, -13.1, -9.3]}}}}, "simulated_growth": {"about": "Simulated every 25 °C. Growth is the metal's atoms a nm² in the last cycle, and counts from 0.15. It's unlimited, as in chemical vapour deposition, if it's over 30 or if a dose of the precursor by itself still deposits over a quarter as much after 200 to 1,900 s of it, on the shared steps, which lack any traps or routes that this cycle's add. That deposit may then still be changing, by tenfold or more. What one reactant deposits otherwise is named at about that share, and etching is a net loss of the metal. Such rates assume an endless supply of gas. Self-limited growth needn't be saturated, since the cycle may clear the residues that stop a reactant by itself. A window is where growth is self-limited, the metal's share of the deposit is within 9 at.% of the film's, the precursor doesn't go on depositing with its residues, and no foreign solid is named. One is named only if it's favoured at the end of every dose (in unlimited growth, of the precursor's), among the elements and the incomplete set of compounds, nearly all binary, that were calculated. The face also has to hold over one atom a nm² of each of its foreign elements, even if only in whole ligands, so a solid may be favoured within a window too. Of several, the one that gains most for each of its atoms is named, though another may be more stable. Where the cycles swing, and no solid passes that test in all of them, one that passes it in over half of them is named. All four functionals put every checked deposition from a halide, a carbonyl or RuO4 too far uphill, by about half of its enthalpy's mean size, so a lack of growth, or etching, may be false even where they agree.", "doubt": "The precursor's carbon has no sink in the model's main runs, so any that stays shuts the face, and limits the growth by assumption. A lack of deposition by the precursor alone, or a window's upper end, is therefore no sign that it's stable. In the other limit, if its carbon can also become graphite with no barrier, which may be too easy, the precursor alone first goes on depositing at 250 °C in rev-vdW-DF2. Only bare C atoms and chains become graphite, so any other fragments can jam the face, and delay that by over 100 K. RhCl3 (which is assumed to be as volatile as RhI3) leaves as fast as its vapour pressure in the model allows at 475 to 650 °C in rev-vdW-DF2; 550 to 650 °C in r²SCAN+rVV10; 525 to 650 °C in optB88-vdW. That rate is an upper bound, and the pressure can be several powers of ten off, so any etching, onset or end of growth there is unsure. At 150 °C in optB88-vdW the cycles don't settle, but swing, and their mean is given. Such swings need the model's uniform layer, and may not be real. At 125 °C in rev-vdW-DF2 the face grows under a layer of RhCl3*, whose volatility is assumed and whose size is rough, so that growth may be false. Whether rev-vdW-DF2 has a window rests on which adsorbates are assumed to crowd each other.", "rev-vdW-DF2": {"outcomes": {"50 to 100 °C": "no growth of Rh", "125 to 275 °C": "self-limited growth", "300 to 650 °C": "unlimited growth"}, "°C": [100, 150, 200, 250, 300, 350, 400], "Rh in a cycle": [0.017, 1.2, 7.4, 8.4, 10, 35, 230], "Rh from the precursor alone, with no sink for its carbon": [0.021, 0, 0.0092, 0.24, 3.5, 29, 220], "Rh from the precursor alone, if its residues can form solids, and its carbon graphite, with no barrier": [0.021, 0, 0.0092, 0.24, 3.5, 29, 220], "still_changing_in_the_last_cycle": "100 °C", "C left in broken ligands by its first dose": [0, 0, 0, 0, 0, 0, 0], "at_100_°C_where_the_cycles_give_no_growth": {"left_on_each_nm2": {"Cl*": 0.67, "CO*": 0.15, "H*": 0.13}, "most_limiting_step": "HCOOH* → HCOO* + H*, in the dose and purge of HCOOH. Its barrier on the bare face is 0.40 eV. Made ten times faster both ways, it raises the growth a few cycles later from 0.014 to 0.034, the most of 1 tried that pile up no residue. Over the last 20 of 200 more cycles the mean growth is 0.035 with that haste, and 0.009 without."}}, "r²SCAN+rVV10": {"outcomes": {"50 to 150 °C": "no growth of Rh", "175 to 350 °C": "self-limited growth", "375 to 650 °C": "unlimited growth"}, "°C": [100, 150, 200, 250, 300, 350, 400], "Rh in a cycle": [0, 0.13, 4.4, 8.3, 8.4, 9.5, 21], "Rh from the precursor alone, with no sink for its carbon": [0.019, 0, 0, 0.009, 0.17, 2.2, 15], "Rh from the precursor alone, if its residues can form solids, and its carbon graphite, with no barrier": [0.019, 0, 0, 0.009, 0.17, 2.2, 15], "earlier_cycles_that_did_grow_where_the_last_doesn't,_if_ten_or_more": {"150 °C": 27}, "C left in broken ligands by its first dose": [0, 0, 0, 0, 0, 0, 0], "at_150_°C_where_the_cycles_give_no_growth": {"left_on_each_nm2": {"RhCl3*": 2.1, "Cl*": 1.6, "H*": 1.2, "CO*": 0.26}, "most_limiting_step": "RhCl* → Rh* + Cl*, in the dose and purge of HCOOH. Its barrier on the bare face is 0.24 eV. Made ten times faster both ways, it raises the growth a few cycles later from 0.13 to 0.27, the most of 13 tried that pile up no residue. Over the last 20 of 200 more cycles the mean growth is 0.28 with that haste, and 0.13 without. It makes a bare adatom, which real growth may not need."}}, "optB88-vdW": {"outcomes": {"50 to 125 °C": "no growth of Rh", "150 to 275 °C": "self-limited growth", "300 to 650 °C": "unlimited growth"}, "°C": [100, 150, 200, 250, 300, 350, 400], "Rh in a cycle": [0, 1.7, 8.2, 8.4, 9.8, 28, 170], "Rh from the precursor alone, with no sink for its carbon": [0, 0, 0.006, 0.18, 2.6, 22, 160], "Rh from the precursor alone, if its residues can form solids, and its carbon graphite, with no barrier": [0, 0, 0.006, 0.18, 2.6, 22, 160], "earlier_cycles_that_did_grow_where_the_last_doesn't,_if_ten_or_more": {"100 °C": 13}, "where_the_layer_swings_from_cycle_to_cycle_so_that_the_last_ones'_mean_is_given": "150 °C", "C left in broken ligands by its first dose": [0, 0, 0, 0, 0, 0, 0], "at_125_°C_where_the_cycles_give_no_growth": {"left_on_each_nm2": {"RhCl3*": 2.4, "Cl*": 0.91}, "most_limiting_step": "Cl* + H* → HCl*, in the dose and purge of HCOOH. Its barrier on the bare face is 1.44 eV. Made ten times faster both ways, it raises the growth a few cycles later from 0.12 to 2, the most of 15 tried that pile up no residue. Over the last 20 of 200 more cycles the mean growth is 1.9 with that haste, and 0.12 without."}}, "RPBE": {"outcomes": {"50 to 125 °C": "no growth of Rh", "150 to 650 °C": "unlimited growth"}, "°C": [100, 150, 200, 250, 300, 350, 400], "Rh in a cycle": [0, 0.19, 6.5, 89, 540, 1700, 2500], "Rh from the precursor alone, with no sink for its carbon": [0.0086, 0.23, 6.5, 89, 540, 1700, 2500], "Rh from the precursor alone, if its residues can form solids, and its carbon graphite, with no barrier": [0.0086, 0.23, 6.5, 89, 540, 1700, 2500], "still_changing_in_the_last_cycle": "50 °C", "C left in broken ligands by its first dose": [0, 0, 0, 0, 0, 0, 0], "at_125_°C_where_the_cycles_give_no_growth": {"left_on_each_nm2": {"Cl*": 4.4, "RhCl3*": 1.1}, "most_limiting_step": "RhCl3* → RhCl3(g), in the dose and purge of HCOOH. Its barrier on the bare face is 3.10 eV. Made ten times faster both ways, it raises the growth a few cycles later from 0.041 to 0.079, the most of 3 tried that pile up no residue. Over the last 20 of 200 more cycles the mean growth is 0.073 with that haste, and 0.041 without. The gas's vapour pressure may be what limits it."}}, "rev-vdW-DF2, if every adsorbate crowds every other": {"50 to 225 °C": "no growth of Rh", "250 to 650 °C": "unlimited growth"}, "rev-vdW-DF2, if a metal atom can join or leave the film with one halogen, as at a kink": {"50 to 100 °C": "no growth of Rh", "125 to 250 °C": "self-limited growth", "275 to 650 °C": "unlimited growth"}}, "one_simulated_cycle": {"about": "Cycle 21 of rev-vdW-DF2's simulation at 200 °C, on each nm². Only the largest amounts are given.", "doses": [{"dose": "[RhCl(CO)2]2", "gases_given_off_less_taken_up": {"CO(g)": 22, "[RhCl(CO)2]2(g)": -3.7, "RhCl(CO)2(g)": -0.033}, "left_after_its_purge": {"RhCl3*": 2.7, "Cl*": 0.23}}, {"dose": "HCOOH", "gases_given_off_less_taken_up": {"HCOOH(g)": -14000, "CO2(g)": 14000, "H2(g)": 14000, "H2O(g)": 17, "CO(g)": 10, "HCl(g)": 7.4}, "left_after_its_purge": {"CO*": 6.6, "Cl*": 0.87}}]}, "simulated_window_up_to_400_°C": {"rev-vdW-DF2": "125 to 275 °C", "r²SCAN+rVV10": "175 to 350 °C", "optB88-vdW": "150 to 275 °C", "RPBE": "none", "agreement": "The functionals disagree on whether there is one.", "rev-vdW-DF2, if every adsorbate crowds every other": "none", "rev-vdW-DF2, if a metal atom can join or leave the film with one halogen, as at a kink": "125 to 250 °C", "what the precursor's own deposition leaves of each window if its carbon can also become graphite with no barrier": {"rev-vdW-DF2": "125 to 275 °C", "r²SCAN+rVV10": "175 to 350 °C", "optB88-vdW": "150 to 275 °C"}}}